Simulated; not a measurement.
{"formula": "Li2CuHgF6", "space_group": "P2_1/c", "property": "relaxed structure and formation energy", "method": {"name": "r²SCAN+U (U = 3 eV on Cu)", "program": "dft", "known_error": "On oxides, oxysalts and halides of mono- and divalent Cu in our tests, each left out of the fit of its elements' energies, it missed measured formation enthalpies by 0.02 eV per atom on average. Its competing phases and elements may have used any of our builds. Put on one zero, their energies agreed within 0.13 meV per atom in nine of ten, but about one magnetic run in fifty ended in another state."}, "notes": ["A learned potential took the relaxation's first steps, and DFT finished it. No distortion of lower symmetry was looked for, except any that an order of spins or orbitals brings, so the crystal may be unstable against one.", "The values with spin–orbit coupling rest on a further run, with no atom moved and the spins started along c. All the others leave it out.", "The hull is built from a list of measured and predicted phases of these elements, in the same method. Most of those were relaxed by a learned potential and then loosely by DFT, which in a few left the potential's cell as it was.", "The energies of the metals with a U, and of O₂, F₂ and Cl₂, each have a shift that is fitted to measured formation enthalpies.", "A label such as F1 counts that element's sites, in the structure's order.", "The formation energy is relative to bcc Li, Cu's fitted energy, solid Hg and F₂'s fitted energy.", "Our list of phases has no other structure of this formula, so none was compared.", "Its gap is called direct or indirect in the zone of the magnetic cell, which is twice as large as the crystal's primitive cell and folds its bands.", "In our tests on five chlorides and bromides, the gap in r²SCAN with a U was up to 1.5 eV too narrow. We have tested no fluoride, whose gap may be several eV too narrow.", "r²SCAN+U can choose the wrong magnetic order, or give one to a crystal that really has none."], "caution": "Some of these results are doubtful; see the notes after them.", "values": {"formation_energy_eV_per_atom": -2.28, "energy_above_hull_meV_per_atom": 46, "band_gap_eV": 2.78, "gap_is_direct": true, "least_direct_gap_eV": 2.78, "density_g_per_cm3": 5.67, "volume_Å3_per_atom": 11.48, "magnetic_order": "antiferromagnetic", "kind_of_order_is_decided_in_this_method": false, "net_moment_μB_per_formula_unit": 0.0, "formation_energy_with_spin_orbit_eV_per_atom": -2.274, "band_gap_with_spin_orbit_eV": 2.74, "dimensions_of_bonding": 3, "is_polar": false, "nearest_neighbours_Å": {"Li–F": 1.88, "Cu–F": 1.9, "Hg–F": 2.25}, "neighbours": {"Li": "4 F at 1.88 to 1.91 Å [LiF₄, with angles of 94 to 130°]", "Cu": "6 F (2 at 1.90, 2 at 1.92 and 2 at 2.37 Å) [CuF₆ octahedron, uneven bonds, angles 84 to 96°]", "Hg": "6 F (2 at 2.25, 2 at 2.33 and 2 at 2.38 Å) [HgF₆ octahedron, angles 80 to 100°]", "F1": "1 Li at 1.89 Å, 1 Cu at 1.90 Å and 1 Hg at 2.38 Å", "F2": "1 Li at 1.88 Å, 1 Cu at 1.92 Å and 1 Hg at 2.25 Å", "F3": "2 Li at 1.90 and 1.91 Å (136° apart), 1 Hg at 2.33 Å and 1 Cu at 2.37 Å"}, "shortest_distances_of_other_pairs_Å": {"Li–Hg": 3.12, "Li–Cu": 3.32, "Li–Li": 3.53, "Cu–Hg": 3.74}, "lowest_mixture_of_other_formulas": [{"formula": "CuHgF4", "space_group": "I4/mcm", "share_of_atoms": 0.6, "formation_energy_eV_per_atom": -1.755, "structure_is_by_analogy": true}, {"formula": "LiF", "space_group": "Fm-3m", "share_of_atoms": 0.4, "formation_energy_eV_per_atom": -3.182, "structure_is_from": "the Materials Project"}], "energy_above_that_mixture_meV_per_atom": 46}, "structure": {"cell": {"a": 5.265, "b": 5.312, "c": 9.473, "beta": 119.97}, "sites": [["Li", "4e", 0.2794, 0.0042, 0.7503], ["Cu", "2a", 0, 0, 0], ["Hg", "2d", 0.5, 0, 0.5], ["F", "4e", 0.0329, 0.1864, 0.4133], ["F", "4e", 0.2438, 0.6385, 0.4217], ["F", "4e", 0.3946, 0.1562, 0.2461]], "relaxed_in": "r²SCAN+U (U = 3 eV on Cu)", "before_relaxation": {"source": "a calculated one from the Alexandria database", "space_group": "P2_1/c", "cell": {"a": 5.375, "b": 5.416, "c": 9.684, "beta": 119.36}, "sites": [["Li", "4e", 0.2729, 0.0055, 0.7466], ["Cu", "2a", 0, 0, 0], ["Hg", "2d", 0.5, 0, 0.5], ["F", "4e", 0.0385, 0.1877, 0.419], ["F", "4e", 0.2325, 0.6371, 0.4167], ["F", "4e", 0.4051, 0.154, 0.2568]]}}, "notes_on_the_results": {"notes": ["The lowest orders that were compared lie within 1 meV per magnetic atom of each other, so in this method the crystal would order only below about 10 K, if at all, unless other pairs of spins couple more strongly.", "Through its 4 F, Li shares corners with 2 Li (Li–F–Li 136°), 4 Cu and 4 Hg. Through its 6 F, Cu shares corners with 8 Li and 6 Hg. Through its 6 F, Hg shares corners with 8 Li and 6 Cu.", "The magnetic order is undecided, since the lowest states are too close to rank with confidence.", "Occupations of the d shells' natural orbitals, out of 1 for each spin, with U = 3 eV on Cu: Cu, majority 1.00 × 2, 0.99 × 3 and minority 1.00 × 2, 0.99 × 2, 0.21.", "The electrons with a U may settle in several states, and this is the lowest that a search found in this cell."]}, "run_times": {"relaxation_and_ground_state": ["The learned potential PET-MAD, first guess at the structure, which DFT may not use (20 atoms): 19 s on 4 vCPUs (AMD EPYC).", "r²SCAN+U single point, 7 runs (20 atoms): from 6 s (36 k-points, light settings) to 16 s (48 k-points, spin-polarised, light settings) on 4 vCPUs (AMD EPYC), summing to 79 s.", "r²SCAN+U single point, 12 runs (spin-polarised): from 5 s (20 atoms, 36 k-points, light settings) to 30 s (40 atoms, 96 k-points) on 16 vCPUs (AMD EPYC), summing to 2.0 min.", "r²SCAN+U search for the lowest filling of the orbitals (20 atoms, 12 k-points, spin-polarised, light settings): 43 s on 4 vCPUs (AMD EPYC).", "r²SCAN+U search for the lowest filling of the orbitals (40 atoms, 8 k-points, spin-polarised, light settings): 8 s on 16 vCPUs (AMD EPYC).", "r²SCAN+U relaxation (20 atoms, 48 k-points, spin-polarised, 7 steps): 11 s on 16 vCPUs (AMD EPYC).", "r²SCAN+U single point with band energies, 3 runs (40 atoms, spin-polarised): from 13 s (18 k-points, bands at 12 k-points) to 61 s (96 k-points, bands at 137 k-points) on 16 vCPUs (AMD EPYC), summing to 1.7 min.", "r²SCAN+U+SOC single point with band energies (40 atoms, 18 k-points, bands at 12 k-points): 42 s on 16 vCPUs (AMD EPYC).", "Together these used 85 vCPU-minutes."]}}